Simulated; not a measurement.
{"formula": "Rb3SrCd2Cl9", "space_group": "P-3m1", "property": "refractive index and optical absorption", "method": {"name": "r²SCAN+rVV10 by independent particles, moved to HSE06's gap, without excitons, local fields, phonons or spin–orbit coupling", "program": "dft", "known_error": "In our tests on 54 crystals with direct gaps over 1.2 eV, it missed the refractive index measured below the gap by 3% on average, while Abbe numbers were about a quarter too high, and absorption near the edge was often only half the measured."}, "notes": ["The onsets rest on HSE06's gap, which is too narrow in such halides, and leave out excitons, which lower a real edge and so take back part of that error. In our tests on five, that gap lay from 1.5 eV under the measured edge of absorption to 0.3 above it.", "The remaining notes are on the crystal's structure and ground state.", "The gap of a halide in r²SCAN+rVV10 is typically 25 to 35% too narrow, by our tests."], "structure": {"cell": {"a": 7.463, "c": 9.357}, "sites": [["Rb", "1a", 0, 0, 0], ["Rb", "2d", "1/3", "2/3", 0.3035], ["Sr", "1b", 0, 0, 0.5], ["Cd", "2d", "1/3", "2/3", 0.8409], ["Cl", "3e", 0.5, 0, 0], ["Cl", "6i", 0.1706, 0.8294, 0.6827]], "relaxed_in": "r²SCAN+rVV10", "starting_structure": "a calculated one from the Alexandria database"}, "values": {"refractive_index_at_long_wavelengths": 1.68, "electronic_permittivity": 2.82, "refractive_index_at_589_nm": 1.71, "refractive_index_at_589_nm_by_polarisation": {"across c": 1.7, "along c": 1.71}, "birefringence_at_long_wavelengths": 0.002, "birefringence_at_589_nm": 0.001, "abbe_number": 39, "onset_of_direct_absorption_at_1_per_μm_eV": 5.14, "onset_above_band_gap_eV": 0.48, "onset_of_direct_absorption_at_10_per_μm_eV": 5.7, "direct_absorption_at_589_nm_per_μm": 0, "efficiency_of_an_ideal_solar_cell_0.5_μm_thick_by_direct_absorption_percent": 0.0}, "ground_state": {"method": "r²SCAN+rVV10", "program": "dft", "energy_above_hull_meV_per_atom": 50, "magnetic_order": "none"}, "notes_on_the_results": {"notes": ["Every transition is moved up by 0.73 eV, which makes the least direct gap 4.67 eV, as in HSE06. That is also its band gap, to within 0.02 eV.", "The transition across r²SCAN+rVV10's least direct gap, at Γ, is weak: its Kane energy 2|p|²/m is 0.17 eV, as a mean over polarisations (0.25 across c and 0.00 along c). That is summed over the 2 transitions within about 0.03 eV of the lowest. The first transition at that point whose mean Kane energy is 1 eV or more lies 0.49 eV higher.", "Direct absorption that is under 1 per μm, but can still matter in a thick piece, begins at the least direct gap of 4.67 eV.", "The polarisations' onsets lie close together: their spread, from where one reaches 1 per μm to where all do, is 0.07 eV.", "Up to 12 eV, the mean ε₂, smoothed by 0.1 eV, has peaks of 0.86 at 6.3 eV, 4.1 at 8.6 eV, 4.1 at 9.6 eV and 3.1 at 11.1 eV."]}, "run_times": {"this_property": ["HSE06 single point with band energies (15 atoms, 18 k-points, bands at 2 k-points): 23 s on 16 vCPUs (Intel Xeon).", "r²SCAN+rVV10 single point with independent-particle optics (15 atoms, 36 k-points, 155 bands, k·p interpolation between the k-points): 82 s on 4 vCPUs (Intel Xeon).", "r²SCAN+rVV10 single point with independent-particle optics (15 atoms, 36 k-points, 1 k-point for the optics, 44 empty bands): 42 s on 4 vCPUs (Intel Xeon).", "Together these used 14 vCPU-minutes."]}}